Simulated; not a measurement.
{"formula": "RbK2PuF6", "space_group": "P2_1/c", "property": "band gap", "method": {"name": "HSE06, without phonons or spin–orbit coupling", "program": "dft", "known_error": "We have no test on such magnets, and in our tests on four magnetic dioxides of actinides HSE06 missed the measured gap by 0.3 eV on average."}, "notes": ["Spin–orbit coupling, which is left out, splits a partly filled f shell, and may change this gap markedly.", "The remaining notes are on the crystal's structure and ground state.", "A partly filled 5f shell has several states in r²SCAN, and a calculation can end in one that is up to 0.1 eV per atom above the lowest, with another gap and another ranking of the magnetic orders.", "r²SCAN puts the filled 5f levels of plutonium too high and the empty ones too low, so the real gap may be much wider than r²SCAN's, as it was by 1.5 to 2 eV in our tests of three dioxides.", "r²SCAN can choose the wrong magnetic order, or give one to a crystal that really has none."], "caution": "The crystal's structure or ground state is in some doubt; see the notes after the results.", "structure": {"cell": {"a": 6.556, "b": 6.809, "c": 11.072, "beta": 123.98}, "sites": [["Rb", "2a", 0, 0, 0], ["K", "4e", 0.2131, 0.044, 0.7254], ["Pu", "2d", 0.5, 0, 0.5], ["F", "4e", 0.1693, 0.1575, 0.4694], ["F", "4e", 0.2236, 0.7395, 0.3945], ["F", "4e", 0.4182, 0.1042, 0.2815]], "relaxed_in": "r²SCAN", "starting_structure": "a calculated one from the Alexandria database"}, "values": {"band_gap_eV": 3.41, "gap_type": "direct", "valence_top_at": "Γ", "conduction_bottom_at": "Γ", "least_direct_gap_eV": 3.41, "band_gap_with_spin_orbit_eV": null}, "ground_state": {"method": "r²SCAN", "program": "dft", "energy_above_hull_meV_per_atom": 43, "band_gap_eV": 1.31, "band_gap_with_spin_orbit_eV": 1.1, "magnetic_order": "ferromagnetic", "kind_of_order_is_decided_in_this_method": false}, "notes_on_the_results": {"notes": ["Both edges belong to the majority spin.", "HSE06 with spin–orbit coupling isn't set up here for magnets. The change that the coupling makes in r²SCAN would leave a gap of 3.20 eV, but what it does to this partly filled shell there needn't hold in HSE06.", "The remaining notes are on the crystal's structure and ground state.", "The ground state's moments on plutonium are the spins alone, without the orbital moments that spin–orbit coupling brings. The real moments on plutonium, and their order, may be quite different, or they may vanish.", "The magnetic order is undecided, since the lowest states are too close to rank with confidence."]}, "run_times": {"this_property": ["HSE06 single point with band energies, 2 runs (20 atoms, 24 k-points, bands at 4 k-points, spin-polarised): 9.8 to 11 min each on 16 vCPUs (Intel Xeon).", "PBEsol+U single point, 2 runs (20 atoms, 8 k-points, spin-polarised): 23 to 80 s each on 4 vCPUs (Intel Xeon).", "PBEsol+U search for the lowest filling of the orbitals (20 atoms, 8 k-points, spin-polarised, light settings): 2.9 min on 4 vCPUs (Intel Xeon).", "Together these used 5.8 vCPU-hours."]}}